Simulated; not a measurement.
{"formula": "MnV2O5", "space_group": "Cmcm", "property": "effective masses", "method": {"name": "r²SCAN+U without spin–orbit coupling or phonons, as the bare bands' conductivity masses, averaged over each edge's carriers at 300 K", "program": "The DFT code and BoltzTraP2 26.3.1"}, "notes": ["A carrier's mass is the harmonic mean over directions.", "The distance to the next band is the least at one k-point, among the states within 0.1 eV of the edge.", "The masses are averaged over magnetic domains.", "The moments are held in their order, which a real crystal may have lost at 300 K. Another order, even of nearly the same energy, can halve or double a heavy mass.", "These masses can depend strongly on the U, and with the same U two codes differed by a quarter in one of our tests. Real carriers in such a crystal may hop as small polarons, which are left out.", "The remaining notes are on the crystal's structure and ground state.", "In our tests on oxides, the gap in r²SCAN with a U missed measured ones by 0.5 eV on average, and was about as often too wide as too narrow.", "r²SCAN+U can choose the wrong magnetic order, or give one to a crystal that really has none."], "caution": "Some of these results are doubtful; see the notes after them.", "structure": {"cell": {"a": 3.771, "b": 9.567, "c": 10.141}, "sites": [["Mn", "4c", 0, 0.1856, 0.25], ["V", "8f", 0, 0.1395, 0.5698], ["O", "4c", 0, 0.7813, 0.25], ["O", "8f", 0, 0.0354, 0.1117], ["O", "8f", 0, 0.3055, 0.0594]], "relaxed_in": "r²SCAN+U (U = 1.7 eV on Mn and 1 eV on V)", "starting_structure": "a calculated one from the Alexandria database"}, "values": {"electron_mass_mₑ": 4.1, "electron_masses_by_direction_mₑ": {"along c": 2.2, "along b": 4.5, "along a": 22}, "electron_density_of_states_mass_mₑ": 5.9, "effective_density_of_conduction_states_at_300_K_per_cm3": 3.6e+20, "distance_to_the_next_conduction_band_of_its_spin_eV": 0.13, "hole_mass_mₑ": 5.7, "hole_masses_by_direction_mₑ": {"along c": 5.1, "along b": 5.5, "along a": 6.8}, "hole_density_of_states_mass_mₑ": 5.7, "effective_density_of_valence_states_at_300_K_per_cm3": 3.4e+20, "distance_to_the_next_valence_band_of_its_spin_eV": 0.0}, "ground_state": {"method": "r²SCAN+U", "program": "dft", "energy_above_hull_meV_per_atom": 24, "magnetic_order": "antiferromagnetic"}, "notes_on_the_results": {"notes": ["The gap of these bands, 1.05 eV, is well under HSE06's, 2.10, but HSE06 can overstate the gaps of such compounds, so either may be the nearer.", "The magnetic cell is twice as large as the crystal's primitive cell. That folds the bands, so the next band can be the same one, brought from another wavevector."], "on_the_method": {"known_error": "We have no test on magnets or on bands as narrow as its electrons' and holes', whose masses depend strongly on the functional and the U, and whose real carriers often hop as small polarons."}}, "run_times": {"this_property": ["r²SCAN+U single point with band energies, 7 runs (32 atoms, 108 k-points, spin-polarised): from 20 s (bands at 1 k-point) to 1.9 min (bands at 276 k-points) on 16 vCPUs (AMD EPYC), summing to 8.8 min.", "BoltzTraP2, band interpolation and Boltzmann transport (32 atoms, 20 bands, 649 irreducible k-points): 34 s on 4 vCPUs (AMD EPYC).", "Together these used 2.4 vCPU-hours."]}}